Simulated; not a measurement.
{"formula": "TiCoCu", "space_group": "Cmcm", "property": "altermagnetism and spin splitting", "method": {"name": "r²SCAN", "program": "dft", "known_error": "Its classing of a given order agreed with a second analysis for all 137 antiferromagnets in our tests, so it is as sure as the calculated order and structure."}, "notes": ["The remaining notes are on the crystal's structure and ground state.", "r²SCAN puts the magnetic metals Cr, Fe and Co too low in energy beside many of their compounds, so one that has been made can seem unstable, most of all where that element is among its competing phases.", "r²SCAN can give a metal moments that are too large, or that the real one lacks, and can choose the wrong order."], "caution": "The crystal's structure or ground state is in some doubt; see the notes after the results.", "structure": {"cell": {"a": 3.012, "b": 12.499, "c": 4.002}, "sites": [["Ti", "4c", 0, 0.0887, 0.25], ["Co", "4c", 0, 0.426, 0.25], ["Cu", "4c", 0, 0.7605, 0.25]], "relaxed_in": "r²SCAN", "starting_structure": "a calculated one from the Alexandria database"}, "values": {"is_altermagnet": false, "largest_spin_moment_within_a_sphere_μB": 1.02}, "ground_state": {"method": "r²SCAN", "program": "dft", "energy_above_hull_meV_per_atom": 64, "magnetic_order": "antiferromagnetic"}, "notes_on_the_results": {"notes": ["In the calculated order, spins are parallel out to 5.01 Å, and opposed in all of the Co–Co pairs at 5.06 Å and in none at 6.02 Å. The real crystal's pattern can be another.", "It isn't an altermagnet, since a translation takes one spin's atoms to the other's, which makes the two spins' bands the same at every k-point. None of the orders that were searched is one.", "The remaining notes are on the crystal's structure and ground state.", "Learned potentials relaxed some other structures of this formula and put them higher, and DFT didn't calculate them, so one may still be lower."]}}